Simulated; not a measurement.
{"formula": "Y3RhIr2In2Ge", "space_group": "Amm2", "property": "electric field gradients and quadrupole couplings", "method": {"name": "r²SCAN", "program": "dft", "known_error": "These runs use's own PAW data, which differ from the ground state's."}, "notes": ["The gradients are for atoms at rest. Vzz is the tensor's principal value of largest size. A coupling is the size of eQVzz/h, for the isotope's tabulated quadrupole moment Q (Stone, IAEA, INDC(NDS)-0833, 2021). A site's number counts its element's sites in the structure's order.", "Spin–orbit coupling is left out, which can move the gradients at and beside Ir and In. In our tests it moved some heavy elements' by next to nothing, and Bi's in Bi₂Se₃ by over half.", "At Y1, Y2, Rh, In and Ge, a coarser mesh of k-points may change the gradient by up to a quarter, or by 0.04 × 10²¹ V/m² where it is small."], "caution": "Some of these results are doubtful; see the notes after them.", "structure": {"cell": {"a": 3.857, "b": 12.906, "c": 7.36}, "sites": [["Y", "2a", 0, 0, 0], ["Y", "4d", 0, 0.2017, 0.3666], ["Rh", "2a", 0, 0, 0.5326], ["Ir", "4e", 0.5, 0.1663, 0.0799], ["In", "4e", 0.5, 0.1233, 0.702], ["Ge", "2b", 0.5, 0, 0.3109]], "relaxed_in": "r²SCAN", "starting_structure": "a calculated one from the Open Quantum Materials Database"}, "values": {"sites": {"Y1": {"Vzz_1e21_V_per_m2": 6.11, "asymmetry": 0.6}, "Y2": {"Vzz_1e21_V_per_m2": -3.44, "asymmetry": 0.83}, "Rh": {"Vzz_1e21_V_per_m2": -4.59, "asymmetry": 0.87}, "Ir": {"Vzz_1e21_V_per_m2": 32.9, "asymmetry": 0.37, "Vzz_axis": "along a", "isotope": "191Ir", "quadrupole_coupling_size_MHz": 649, "highest_NQR_line_MHz": 332}, "In": {"Vzz_1e21_V_per_m2": 3.55, "asymmetry": 0.91, "isotope": "115In", "quadrupole_coupling_size_MHz": 66.3, "highest_NQR_line_MHz": 10.3}, "Ge": {"Vzz_1e21_V_per_m2": -4.29, "asymmetry": 0.76, "isotope": "73Ge", "quadrupole_coupling_size_MHz": 20.4, "highest_NQR_line_MHz": 3.23}}}, "ground_state": {"method": "r²SCAN", "program": "dft", "energy_above_hull_meV_per_atom": 30, "magnetic_order": "none"}, "notes_on_the_results": {"notes": ["By Löwdin's projections in the DFT code, Ir's d orbitals hold 8.21 electrons, and dxy + dx²−y² − (dxz + dyz)/2 − dz² is −0.04, with z along the axis of Vzz. These counts move charge from anions to cations, so they compare only between sites with like neighbours, and to about 0.03 electron. A positive imbalance makes Vzz more positive, but uneven p orbitals, which aren't counted, often outweigh it.", "The gradient at Ir is less sure than the known error says.", "Where the asymmetry is near 1, Vzz's sign and axis say little."]}, "run_times": {"this_property": ["r²SCAN single point with electric field gradients (9 atoms, 2,112 k-points): 5.5 min on 4 vCPUs (Intel Xeon).", "r²SCAN single point with electric field gradients on a coarser k-mesh as a check (9 atoms, 1,040 k-points): 2.2 min on 4 vCPUs (Intel Xeon).", "r²SCAN single point (9 atoms, 480 k-points): 43 s on 4 vCPUs (AMD EPYC).", "Together these used 34 vCPU-minutes."]}}